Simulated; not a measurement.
{"formula": "Pt6Si5", "space_group": "P2_1/m", "property": "surface energy and work function", "of": {"face": "(0 0 1)", "termination": "Pt, with PtSi at 0.36 Å beneath it as cut"}, "method": {"name": "r²SCAN on a slab", "program": "dft", "known_error": "In our r²SCAN tests, work functions were 0.2 eV too low on average and up to 0.7 (37 faces of 16 crystals), and five elements' mean surface energies within 21% of measurement; compounds' are untested."}, "notes": ["The surface stress is rough: in our test on one face of a metal, it went from 0.8 to 1.9 N/m with the mesh and the thickness.", "The cut breaks 27.5 Pt–Pt (2.91 to 2.97 Å) and 27.5 Pt–Si (2.68 to 2.91 Å) bonds per nm², for the two new faces together.", "The slab is bare and stoichiometric. A learned potential (PET-OMat) chose its cut and starting positions, from which r²SCAN relaxed it. A reconstruction may have been missed, and no other thickness was tried.", "The values leave out spin–orbit coupling."], "values": {"surface_energy_J_per_m2": 1.56, "work_function_eV": 5.11, "tensile_surface_stress_averaged_over_directions_N_per_m": 1.6, "outer_atoms_move_out_from_slab_middle_A": {"Pt": -0.22}}, "structure": {"cell": {"a": 6.187, "b": 3.522, "c": 15.468, "beta": 93.44}, "sites": [["Pt", "2e", 0.0078, 0.25, 0.2816], ["Pt", "2e", 0.1978, 0.25, 0.9987], ["Pt", "2e", 0.2805, 0.25, 0.8218], ["Pt", "2e", 0.3409, 0.25, 0.1737], ["Pt", "2e", 0.5285, 0.25, 0.577], ["Pt", "2e", 0.8517, 0.25, 0.4479], ["Si", "2e", 0.2221, 0.25, 0.4265], ["Si", "2e", 0.2314, 0.25, 0.6649], ["Si", "2e", 0.5648, 0.25, 0.9356], ["Si", "2e", 0.6845, 0.25, 0.7206], ["Si", "2e", 0.9458, 0.25, 0.1198]], "relaxed_in": "r²SCAN", "starting_structure": "a calculated one from the Materials Project", "slab": {"atoms": 22, "thickness_A": 15.4, "surface_cell": {"a": 3.52, "b": 6.19, "gamma": 90.0}}}, "ground_state": {"method": "r²SCAN", "program": "dft", "energy_above_hull_meV_per_atom": 0, "magnetic_order": "none"}, "run_times": {"this_property": ["The learned potential PET-OMat, first guess at the structure, which DFT may not use (22 atoms): 7 s on 4 vCPUs (AMD EPYC).", "The learned potential PET-OMat, screening and relaxations of candidate slabs, 4 runs: from 48 s (at most 112 atoms, 1 face) to 4.3 min (at most 112 atoms, 14 faces) on 16 vCPUs (AMD EPYC), summing to 8.9 min.", "r²SCAN relaxation in a fixed cell, 3 runs (cell with vacuum): from 17 s (22 atoms, 66 k-points, 5 steps) to 2.5 min (88 atoms, 18 k-points, 7 steps) on 16 vCPUs (AMD EPYC), summing to 3.6 min.", "r²SCAN single point, 6 runs: from 18 s (22 atoms, 144 k-points, cell with vacuum) to 1.9 min (88 atoms, 32 k-points, cell with vacuum) on 16 vCPUs (AMD EPYC), summing to 5.8 min.", "Together these used 4.9 vCPU-hours.", "These runs were for 3 cuts of its faces together."]}}